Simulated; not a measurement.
{"molecule": "GaCl2(StBu)", "what": "The cross section and rate for the ionisation of (tert-butanethiolato)dichlorogallium by electrons, with its polarisability, in the gas", "formula": "C4H9Cl2GaS", "ligands": {"StBu": "tert-butanethiolato"}, "about": "Each species is calculated as one molecule in vacuum, in its lowest form found. Molecules are chosen to fill series, and some have never been made.", "series": ["The ions of MCl2(StBu), in the gas", "The ions of GaCl2X, in the gas"], "method": {"structure": "The lowest form found of the neutral, a singlet, from starts that the learned potential OrbMol-v2 proposed. It was relaxed in ωB97X-D3(BJ), in PySCF.", "cross_section": "The binary-encounter-Bethe (BEB) model of Kim and Rudd (Phys. Rev. A 50, 3954), a formula with no fitted constant, on the binding and kinetic energies of Hartree–Fock orbitals from PySCF 2.15.1. Those are in def2-TZVP. The level with the largest share (96%) of the orbital that ωB97X-D3(BJ)'s ion lacks is moved to ωB97M-V's vertical ionisation energy, as is any that lies above that, and the others keep Hartree–Fock's energies, which are often too deep. The rates depend strongly on those levels, so they're rougher than the peak. It's the total over all the ions that a collision gives, but leaves out excitation followed by autoionisation. Orbitals of like energies are listed together. Atoms beyond Ne have that basis uncontracted, and SBKJC core potentials, after Huo and Kim (Chem. Phys. Lett. 319, 576). Ionisation from those cores is left out.", "on_G₀W₀'s_levels": "The same sum, on ωB97X-D3(BJ)'s orbitals in that basis, with their binding energies from PySCF's G₀W₀ (density-fitted, by analytic continuation), and with no level moved. Each estimates a band of the photoelectron spectrum, without spin–orbit coupling, though beyond about 20 eV a real band often breaks up into satellites. Levels that DFT puts deeper than 40 eV only keep DFT's energies, and are marked so. A level's make-up is Löwdin's, in the free atoms' orbitals.", "dipole_and_polarisability": "ωB97M-V without its VV10 term, in PySCF, with all electrons in x2c-TZVPPall and diffuse functions. The polarisability is the electronic part alone, from the dipole in small static fields."}, "checks_against_measurements": ["On 13 measured peak cross sections of main-group molecules (etchants, CO2 and halides of Si, Ga, Ge and Sn), BEB on Hartree–Fock's levels is off by a mean of 1.54 Å² (20.6%), and it misses the limits that were set beforehand (20% in values, 50% in their differences, and 85% of those with the right sign). Its mean signed error is -9.8%, and its largest is 3.71 Å². Its differences between related molecules are 38% off, and 10 of the 11 that are clearly not zero have the right sign. On those 13, BEB on G₀W₀'s levels is off by 22.7%, and misses the limits too. On 7 more (alcohols, oxides of nitrogen and C2H2), which are too few to judge, the two are off by 12.5% and 20.6%, or 16.1% and 19.5% with a rough value for SiMe4.", "The rates, and the cross sections away from the peak, aren't checked.", "On 240 measured photoelectron bands up to 20 eV, of 50 small closed-shell molecules with no metal (matched in order), G₀W₀ is off by a mean of 0.24 eV (1.6%) and at most 1.0 eV, which passes the limit of 3% that was set beforehand. On 58 measured first bands of closed shells, many with heavy atoms, G₀W₀ is off by a mean of 0.15 eV (1.3%) and at most 0.5 eV, which passes the limit of 3% that was set beforehand. Radicals' aren't checked.", "On 16 measured polarisabilities (of hydrides, halides, three metallocenes and OsO4), ωB97M-V is off by a mean of 0.31 Å³ (3.6%), which passes the limit of 6% that was set beforehand, as do its trends. It had no case like this one, so this counts as unchecked."], "vertical_ionisation_energy_eV": {"ωB97M-V": 9.51, "PBE0-D3(BJ)": 9.36, "r²SCAN-D4": 9.29, "B2GP-PLYP-D3(BJ)": 9.48}, "Hartree–Fock_orbitals_[binding_eV,kinetic_eV,electrons]": [[10.3, 22.1, 2, "moved to the ionisation energy"], [11.4, 27.2, 2], [12.3, 27.8, 4], [12.6, 24.4, 2], [13.1, 22.5, 2], [13.4, 24.8, 2], [13.6, 32.1, 4], [14.0, 27.2, 2], [14.5, 28.2, 2], [15.3, 26.2, 4], [16.2, 23.6, 2], [17.0, 25.5, 4], [17.4, 23.8, 2], [20.4, 33.5, 2], [25.6, 22.4, 2], [25.9, 34.7, 4], [29.0, 31.8, 2], [29.5, 27.7, 2], [30.8, 33.4, 2], [33.9, 344.3, 10], [125.0, 166.7, 6], [180.9, 88.5, 2], [306.1, 435.9, 8]], "BEB_cross_section_Å²": {"10 eV": 0.0875, "12 eV": 0.524, "15 eV": 2.57, "20 eV": 7.64, "30 eV": 14.8, "50 eV": 20.8, "70 eV": 22.0, "100 eV": 21.3, "200 eV": 16.9, "500 eV": 9.96, "1000 eV": 6.09}, "its_peak": {"eV": 73, "Å²": 22.0}, "BEB_rate_coefficient_for_Maxwellian_electrons_m³_per_s": {"kT = 2 eV": {"value": 4.1e-16, "with_the_methods'_highest_and_lowest_ionisation_energies": [4.1e-16, 4.4e-16]}, "kT = 3 eV": {"value": 3.7e-15, "with_the_methods'_highest_and_lowest_ionisation_energies": [3.7e-15, 3.9e-15]}, "kT = 5 eV": {"value": 2.7e-14, "with_the_methods'_highest_and_lowest_ionisation_energies": [2.7e-14, 2.7e-14]}, "kT = 10 eV": {"value": 1.5e-13, "with_the_methods'_highest_and_lowest_ionisation_energies": [1.5e-13, 1.5e-13]}}, "on_G₀W₀'s_levels": {"G₀W₀_levels_[binding_eV,kinetic_eV,electrons,make-up]": [[9.7, 23.5, 2, "82% S 3p"], [10.8, 29.9, 2, "51% S 3p, 29% Cl 3p"], [11.6, 26.3, 2, "94% Cl 3p"], [11.6, 30.6, 2, "30% Cl 3p, 28% S 3p"], [11.8, 25.5, 2, "98% Cl 3p"], [12.3, 23.0, 2, "82% Cl 3p"], [12.6, 27.4, 2, "39% Cl 3p, 24% C 2p"], [12.6, 32.0, 4, "58% C 2p, 20% H 1s"], [13.1, 28.1, 2, "73% Cl 3p"], [13.7, 28.8, 2, "55% C 2p, 40% H 1s"], [14.4, 26.6, 4, "57% C 2p, 33% H 1s"], [15.2, 25.0, 2, "36% Cl 3p, 26% C 2p"], [15.7, 25.8, 4, "62% C 2p, 24% H 1s"], [16.2, 24.9, 2, "41% C 2p"], [18.4, 34.5, 2, "30% C 2p, 25% C 2s"], [22.0, 30.5, 2, "45% S 3s"], [22.8, 35.5, 4, "46% C 2s, 31% H 1s"], [24.5, 91.4, 2, "68% Cl 3s, 20% Ga 3d"], [25.1, 98.0, 2, "63% Cl 3s, 22% Ga 3d"], [26.7, 162.8, 2, "40% Ga 3d, 37% C 2s"], [27.2, 219.4, 2, "60% Ga 3d"], [27.6, 266.1, 4, "76% Ga 3d"], [27.6, 354.1, 4, "100% Ga 3d"], [106.9, 165.6, 6, "100% Ga 3p", "DFT's"], [157.7, 87.9, 2, "100% Ga 3s", "DFT's"], [280.2, 435.5, 8, "99% C 1s", "DFT's"]], "BEB_cross_section_Å²": {"10 eV": 0.0444, "12 eV": 0.629, "15 eV": 3.45, "20 eV": 9.28, "30 eV": 17.2, "50 eV": 23.3, "70 eV": 24.4, "100 eV": 23.5, "200 eV": 18.5, "500 eV": 10.9, "1000 eV": 6.7}, "its_peak": {"eV": 70, "Å²": 24.4}, "BEB_rate_coefficient_for_Maxwellian_electrons_m³_per_s": {"kT = 2 eV": 5.1e-16, "kT = 3 eV": 4.6e-15, "kT = 5 eV": 3.2e-14, "kT = 10 eV": 1.7e-13}, "agreement": "Its first level, at 9.73 eV, is 2% above ωB97M-V's vertical ionisation energy. Its peak is 11% above that on Hartree–Fock's levels, and its rate at kT = 3 eV is 25% above theirs."}, "in_ωB97M-V": {"dipole_moment_D": 3.38, "mean_polarisability_Å³": 19.0}, "atoms_in_ωB97X-D3(BJ)_Å": "Ga 0.000 0.000 0.000; Cl -0.655 2.010 0.219; Cl 0.550 -0.959 1.820; C 0.640 -3.080 -3.278; C 0.644 -2.555 -1.837; C 2.065 -2.576 -1.271; C -0.313 -3.379 -0.973; S 0.037 -0.815 -1.993; H 0.991 -4.125 -3.289; H 1.308 -2.485 -3.920; H -0.372 -3.051 -3.710; H 2.740 -1.958 -1.881; H 2.447 -3.610 -1.270; H 2.093 -2.210 -0.234; H 0.011 -4.433 -0.966; H -1.338 -3.334 -1.370; H -0.324 -3.026 0.069", "run_times": ["ωB97X-D3(BJ) relaxations of a neutral species, with its vibrations, and its single points in four functionals and with spin–orbit coupling, and its ions at that structure, its Hartree–Fock orbitals and its dipole in small fields, in PySCF (17 atoms): 1,357 s on 8 vCPUs (AMD EPYC).", "ωB97X-D3(BJ) single points of a neutral and its cation, with the neutral's Hartree–Fock orbitals and G0W0 levels, in PySCF (17 atoms): 623 s on 8 vCPUs (AMD EPYC)."]}